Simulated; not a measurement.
{"formula": "Cu2MnSn", "space_group": "Fm-3m", "property": "magnetic ground state among collinear orders", "method": {"name": "r²SCAN", "program": "dft", "known_error": "On metals of V to Ni other than oxides and halides in our tests, it told rightly whether a magnet has a net moment or is an antiferromagnet in 82 of 96, made strong magnets' net moments 14% too large on average, and gave moments to 13 of 22 that have no magnetic order."}, "notes": ["The moments are spins alone, and a site's is that within a sphere whose radius is about 0.4 of its atom's shortest bond.", "The values with spin–orbit coupling rest on a further run, with no atom moved and the spins started along c. All the others leave it out.", "Moments that are too large can reverse the polarisation's sign, as they do in iron.", "In our tests r²SCAN made most magnetic metals' net moments too large, a few by over half. A weak moment can be several times too large, and even a large one may not be real."], "caution": "Some of these results are doubtful; see the notes after them.", "structure": {"cell": {"a": 6.2}, "sites": [["Cu", "8c", 0.25, 0.25, 0.25], ["Mn", "4a", 0, 0, 0], ["Sn", "4b", 0.5, 0.5, 0.5]], "relaxed_in": "r²SCAN", "starting_structure": "a measured one from the Crystallography Open Database"}, "values": {"magnetic_order": "ferromagnetic", "kind_of_order_is_decided_in_this_method": true, "net_moment_μB_per_formula_unit": 4.14, "magnetisation_T": 0.81, "site_moments_μB": {"Mn": 3.98}, "spin_polarisation_at_fermi_level_percent": -21, "with_spin_orbit": {"sizes_of_spin_moments_μB": {"Mn": 3.97}, "net_spin_moment_μB_per_formula_unit": 4.11}, "without_it_on_the_same_k_points": {"sizes_of_spin_moments_μB": {"Mn": 3.97}, "net_spin_moment_μB_per_formula_unit": 4.11}, "list_of_orders": [{"order": "parallel spins", "energy_meV_per_magnetic_atom": 0}, {"order": "spins opposed in 1/4 of the Mn–Mn pairs at 4.38 Å and half at 6.20 Å", "energy_meV_per_magnetic_atom": 53}, {"order": "spins opposed in 2/3 of the Mn–Mn pairs at 4.38 Å and none at 6.20 Å", "energy_meV_per_magnetic_atom": 112}, {"order": "spins opposed in half of the Mn–Mn pairs at 4.38 Å and all at 6.20 Å", "energy_meV_per_magnetic_atom": 126}]}, "measured": ["The measured net moment is 4.11 μB per formula unit (quoted by Kurtulus et al., arXiv:cond-mat/0406588, 2004).", "A measured moment includes the orbital part, which a calculation without spin–orbit coupling leaves out.", "Measured: ordered moment 4.1 μB (Heusler, for Mn).", "Measured: saturation moment per atom 1.028 μB (saturation magnetisation).", "Measured: saturation moment per atom 1.03 μB (Heusler, 0 K).", "Measured: saturation moment per atom 1.03 μB (L2_1)."], "ground_state": {"method": "r²SCAN", "program": "dft", "energy_above_hull_meV_per_atom": 71}, "notes_on_the_results": {"notes": ["By their coarse meshes of k-points, the list's energies can be several meV off.", "The polarisation is averaged over about 0.1 eV, and is negative since it favours the minority spin.", "This is the lowest state found from five collinear starts. The list's distances and energies, per Mn, are from rougher runs with fewer k-points, on the structure relaxed from parallel spins. With the full k-points, and relaxed only where that promised a gain, the best other state of this shape lies 110 meV per Mn higher. One opposed order ends in a cell of another shape, which differs from this one by a strain of up to 11%, and lies 78 meV per Mn above this state. That isn't a coupling of the spins. An order that turns over less often, as with two layers up and two down, lies closer to parallel spins, at +49 meV per Mn with the full k-points, but isn't counted as the best other state. The list leaves out further states, from +142 up."]}}